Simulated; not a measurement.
{"formula": "YAu3Zn2", "space_group": "P6_3/mmc", "property": "relaxed structure and formation energy", "method": {"name": "r²SCAN", "program": "our DFT code", "known_error": "On alloys and other crystals with few anions or none in our tests, it missed measured formation enthalpies by 0.05 eV per atom and volumes by 1.5% on average. Its competing phases and elements may have used any of our builds. Put on one zero, their energies agreed within 0.13 meV per atom in nine of ten, but about one magnetic run in fifty ended in another state."}, "notes": ["A learned potential took the relaxation's first steps, and DFT finished it. No distortion of lower symmetry was looked for, except any that an order of spins or orbitals brings, so the crystal may be unstable against one.", "The values with spin–orbit coupling rest on a further run, with no atom moved. All the others leave it out. In our tests on six compounds, our DFT code and VASP differed by 0.01 eV per atom on average in the coupling's effect on the formation energy.", "The hull is built from a list of measured and predicted phases of these elements, in the same method. Most of those were relaxed by a learned potential and then loosely by DFT, which in a few left the potential's cell as it was.", "In our tests the cohesive energies of 22 transition metals missed by 0.4 eV per atom on average, and a compound carries its elements' errors in proportion.", "The states at the Fermi level are averaged over about 0.1 eV.", "A label such as Au1 counts that element's sites, in the structure's order.", "The formation energy is relative to hcp Y (ferromagnetic in r²SCAN, unlike the real metal; the moments lower that metal by about 40 meV per Y atom), fcc Au and hcp Zn.", "Our list of phases has no other structure of this formula, so none was compared."], "values": {"formation_energy_eV_per_atom": -0.569, "energy_above_hull_meV_per_atom": 10, "cohesive_energy_eV_per_atom": 3.46, "band_gap_eV": 0.0, "states_at_fermi_level_per_eV_per_atom": 0.32, "unenhanced_sommerfeld_coefficient_mJ_per_K2_per_mol_of_atoms": 0.75, "density_g_per_cm3": 12.12, "volume_Å3_per_atom": 18.52, "magnetic_order": "none", "formation_energy_with_spin_orbit_eV_per_atom": -0.585, "band_gap_with_spin_orbit_eV": 0.0, "states_at_fermi_level_with_spin_orbit_per_eV_per_atom": 0.3, "dimensions_of_bonding": 3, "is_polar": false, "nearest_neighbours_Å": {"Au–Zn": 2.66, "Y–Au": 3.0}, "neighbours": {"Y": "8 Au (6 at 3.00 and 2 at 3.22 Å) and 6 Zn at 3.38 Å", "Au1": "6 Zn at 2.78 Å, 6 Au at 3.08 Å and 2 Y at 3.22 Å", "Au2": "4 Zn (3 at 2.66 and 1 at 2.71 Å), 3 Y at 3.00 Å and 4 Au at 3.08 Å", "Zn": "7 Au (3 at 2.66, 1 at 2.71 and 3 at 2.78 Å), 3 Zn at 3.31 Å and 3 Y at 3.38 Å"}, "lowest_mixture_of_other_formulas": [{"formula": "YAu6Zn6", "space_group": "P6/mmm", "share_of_atoms": 0.542, "formation_energy_eV_per_atom": -0.409, "structure_is_from": "Alexandria"}, {"formula": "YAu2", "space_group": "I4/mmm", "share_of_atoms": 0.292, "formation_energy_eV_per_atom": -0.919, "structure_is_from": "the Materials Project"}, {"formula": "YAu2Zn3", "space_group": "P6/mmm", "share_of_atoms": 0.167, "formation_energy_eV_per_atom": -0.538, "structure_is_from": "OQMD"}], "energy_above_that_mixture_meV_per_atom": 10}, "structure": {"cell": {"a": 4.465, "c": 12.87}, "sites": [["Y", "2b", 0, 0, 0.25], ["Au", "2a", 0, 0, 0], ["Au", "4f", "1/3", "2/3", 0.1303], ["Zn", "4f", "1/3", "2/3", 0.5806]], "relaxed_in": "r²SCAN", "before_relaxation": {"source": "a calculated one from the Alexandria database", "space_group": "P6_3/mmc", "cell": {"a": 4.547, "c": 12.756}, "sites": [["Y", "2b", 0, 0, 0.25], ["Au", "2a", 0, 0, 0], ["Au", "4f", "1/3", "2/3", 0.131], ["Zn", "4f", "1/3", "2/3", 0.5836]]}}, "notes_on_the_results": {"notes": ["The relaxed crystal is itself among the listed phases, one from Alexandria.", "No lower state came from starting with parallel or opposed spins."]}, "run_times": {"relaxation_and_ground_state": ["The learned potential PET-MAD, first guess at the structure, which DFT may not use (12 atoms): 11 s on 4 vCPUs (AMD EPYC).", "Our DFT code, r²SCAN single point, 8 runs (12 atoms): from 9 s (192 k-points, light settings) to 22 s (484 k-points) on 4 vCPUs (AMD EPYC), summing to 2.0 min.", "Our DFT code, r²SCAN single point, 3 runs (24 atoms, spin-polarised, light settings): from 16 s (128 k-points) to 25 s (96 k-points) on 16 vCPUs (AMD EPYC), summing to 59 s.", "Our DFT code, r²SCAN relaxation, 2 runs (12 atoms): 11 s (243 k-points, 5 steps) and 11 s (484 k-points, 4 steps) on 16 vCPUs (AMD EPYC).", "Our DFT code, r²SCAN single point with band energies (12 atoms, 243 k-points, bands at 101 k-points): 10 s on 16 vCPUs (AMD EPYC).", "Our DFT code, r²SCAN single point with density of states (12 atoms, 147 k-points, 1,176-point k-mesh for the density of states): 13 s on 16 vCPUs (AMD EPYC).", "Our DFT code, r²SCAN+SOC single point with density of states (12 atoms, 147 k-points, 1,176-point k-mesh for the density of states): 29 s on 16 vCPUs (AMD EPYC).", "Together these used 44 vCPU-minutes."]}}